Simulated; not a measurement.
{"material": "amorphous La₀.₇Sc₀.₃O₁.₅ on 4H-SiC", "family": "amorphous insulators on GaN and silicon carbide", "design": {"channel": "4H-SiC", "host": "La", "guest": "Sc", "share": 0.3, "nitrogen": 0}, "what": "one periodic stack of amorphous La₀.₇Sc₀.₃O₁.₅ and 4H-SiC(0001), with two interfaces", "formula": "La25Sc11C120H24O66Si120", "method": "Quenched from the melt with the learned potential PET-MAD, and partly relaxed in r²SCAN with the channel's inner planes held. The barriers use this stack's line-up, HSE06 edges for the channel, and dielectric-dependent PBE0 edges for the vibrating glass. The channel is two mirrored halves, whose backs are capped with hydrogen and face each other across a gap.", "check_against_measurements": {"summary": "Barriers for holes were compared with 18 photoemission values from three groups, mostly of simple oxides on GaN. A change of insulator within one group's values was 0.63 eV off, against 1.03 eV for predicting no change, but among the metal oxides alone it was hardly better than predicting no change. Barriers for electrons failed the same check (1.6 eV off, no better than no change), and oxynitrides, the interface's own dipole and the other properties are unchecked.", "properties": {"barrier for holes": {"bar": "missed, with an error in a change of 0.63 eV, where 0.5 was allowed and predicting no change gives 1.03", "least_change_taken_as_resolved": "0.65 eV"}}, "failed": {"barrier for electrons": "an error in a change of 1.63 eV, against a bar of 0.50 and 1.60 for predicting no change"}}, "known_limit": "Against 12 measured cases on GaN and SiC, ten of this method's conduction edges were within about 0.8 eV, as often high as low. MgO's was about 3 eV too low, and that of an oxide of Al and Ti 1.5 eV too high. So a change in the barrier for electrons between insulators was no better than predicting none.", "caveats": ["By our own rule, a cell is partly crystallised if its cations' strongest Bragg peak is over half a perfect crystal's. Glassy ones have 0.15 to 0.4 of it, and some lie between.", "The hybrid's gaps of these glasses can miss those of real films by about 2 eV either way. Silica's is 9.9 eV against a measured 8.9 (Afanas'ev and Stesmans, 2000), and MgO's barriers on GaN are 2.3 eV for holes and 0.1 for electrons, against a measured 1.2 and 2.8 (Supardan and colleagues, 2019)."], "quench_ps": 13.8, "partly_crystallised": false, "strongest_bragg_peak_of_the_cations": 0.497, "barriers_ev": {"electrons": 0.101, "holes": 1.935}, "r2scan_gap_at_one_k_point_ev": 1.788, "largest_force_left_ev_angstrom": 0.093, "structure_from_learned_potential": {"lattice_angstrom": [[9.228, 5.328, 0.0], [-9.228, 5.328, 0.0], [0.0, 0.0, 46.146]], "sites_fractional": [["Si", 0.001, 0.5019, 0.5945], ["Si", 0.1698, 0.8302, 0.5947], ["Si", 0.9977, 0.0019, 0.5951], ["Si", 0.169, 0.3349, 0.5961], ["Si", 0.3394, 0.6682, 0.5941], ["Si", 0.33, 0.1611, 0.5948], ["Si", 0.5034, 0.5039, 0.5944], ["Si", 0.6684, 0.8362, 0.5889], ["Si", 0.5017, 0.0006, 0.5944], ["Si", 0.6638, 0.3323, 0.5945], ["Si", 0.8362, 0.6698, 0.5963], ["Si", 0.8307, 0.1688, 0.5944], ["C", 0.1699, 0.6656, 0.5803], ["C", 0.3339, 0.9982, 0.5804], ["C", 0.1656, 0.167, 0.5812], ["C", 0.3351, 0.4999, 0.5807], ["C", 0.5008, 0.8349, 0.5792], ["C", 0.497, 0.3327, 0.581], ["C", 0.6703, 0.6679, 0.58], ["C", 0.835, 0.004, 0.5795], ["C", 0.6656, 0.1676, 0.58], ["C", 0.8331, 0.5018, 0.5811], ["C", 0.0021, 0.8351, 0.5816], ["C", 0.0016, 0.3344, 0.5812], ["Si", 0.1671, 0.6663, 0.5396], ["Si", 0.3333, 0.9998, 0.5397], ["Si", 0.1664, 0.1668, 0.54], ["Si", 0.333, 0.4993, 0.5398], ["Si", 0.4999, 0.8336, 0.5387], ["Si", 0.4991, 0.333, 0.5399], ["Si", 0.6675, 0.6666, 0.5391], ["Si", 0.8338, 0.0009, 0.5389], ["Si", 0.6664, 0.1671, 0.5395], ["Si", 0.8333, 0.5006, 0.54], ["Si", 0.0004, 0.8335, 0.5402], ["Si", 0.0005, 0.3337, 0.54], ["C", 0.1667, 0.5, 0.5258], ["C", 0.3333, 0.8333, 0.5258], ["C", 0.1667, 1.0, 0.5258], ["C", 0.3333, 0.3333, 0.5258], ["C", 0.5, 0.6667, 0.5258], ["C", 0.5, 0.1667, 0.5258], ["C", 0.6667, 0.5, 0.5258], ["C", 0.8333, 0.8333, 0.5258], ["C", 0.6667, 1.0, 0.5258], ["C", 0.8333, 0.3333, 0.5258], ["C", 0.0, 0.6667, 0.5258], ["C", 0.0, 0.1667, 0.5258], ["Si", 0.1667, 0.5, 0.4847], ["Si", 0.3333, 0.8333, 0.4847], ["Si", 0.1667, 1.0, 0.4847], ["Si", 0.3333, 0.3333, 0.4847], ["Si", 0.5, 0.6667, 0.4847], ["Si", 0.5, 0.1667, 0.4847], ["Si", 0.6667, 0.5, 0.4847], ["Si", 0.8333, 0.8333, 0.4847], ["Si", 0.6667, 1.0, 0.4847], ["Si", 0.8333, 0.3333, 0.4847], ["Si", 0.0, 0.6667, 0.4847], ["Si", 0.0, 0.1667, 0.4847], ["C", 0.1667, 0.6667, 0.4711], ["C", 0.3333, 0.0, 0.4711], ["C", 0.1667, 0.1667, 0.4711], ["C", 0.3333, 0.5, 0.4711], ["C", 0.5, 0.8333, 0.4711], ["C", 0.5, 0.3333, 0.4711], ["C", 0.6667, 0.6667, 0.4711], ["C", 0.8333, 0.0, 0.4711], ["C", 0.6667, 0.1667, 0.4711], ["C", 0.8333, 0.5, 0.4711], ["C", 0.0, 0.8333, 0.4711], ["C", 0.0, 0.3333, 0.4711], ["Si", 0.1667, 0.6667, 0.4302], ["Si", 0.3333, 0.0, 0.4302], ["Si", 0.1667, 0.1667, 0.4302], ["Si", 0.3333, 0.5, 0.4302], ["Si", 0.5, 0.8333, 0.4302], ["Si", 0.5, 0.3333, 0.4302], ["Si", 0.6667, 0.6667, 0.4302], ["Si", 0.8333, 0.0, 0.4302], ["Si", 0.6667, 0.1667, 0.4302], ["Si", 0.8333, 0.5, 0.4302], ["Si", 0.0, 0.8333, 0.4302], ["Si", 0.0, 0.3333, 0.4302], ["C", 1.0, 0.5, 0.4166], ["C", 0.1667, 0.8333, 0.4166], ["C", 0.0, 0.0, 0.4166], ["C", 0.1667, 0.3333, 0.4166], ["C", 0.3333, 0.6667, 0.4166], ["C", 0.3333, 0.1667, 0.4166], ["C", 0.5, 0.5, 0.4166], ["C", 0.6667, 0.8333, 0.4166], ["C", 0.5, 1.0, 0.4166], ["C", 0.6667, 0.3333, 0.4166], ["C", 0.8333, 0.6667, 0.4166], ["C", 0.8333, 0.1667, 0.4166], ["Si", 1.0, 0.5, 0.3756], ["Si", 0.1667, 0.8333, 0.3756], ["Si", 0.0, 0.0, 0.3756], ["Si", 0.1667, 0.3333, 0.3756], ["Si", 0.3333, 0.6667, 0.3756], ["Si", 0.3333, 0.1667, 0.3756], ["Si", 0.5, 0.5, 0.3756], ["Si", 0.6667, 0.8333, 0.3756], ["Si", 0.5, 1.0, 0.3756], ["Si", 0.6667, 0.3333, 0.3756], ["Si", 0.8333, 0.6667, 0.3756], ["Si", 0.8333, 0.1667, 0.3756], ["C", 0.1667, 0.6667, 0.3619], ["C", 0.3333, 0.0, 0.3619], ["C", 0.1667, 0.1667, 0.3619], ["C", 0.3333, 0.5, 0.3619], ["C", 0.5, 0.8333, 0.3619], ["C", 0.5, 0.3333, 0.3619], ["C", 0.6667, 0.6667, 0.3619], ["C", 0.8333, 0.0, 0.3619], ["C", 0.6667, 0.1667, 0.3619], ["C", 0.8333, 0.5, 0.3619], ["C", 0.0, 0.8333, 0.3619], ["C", 0.0, 0.3333, 0.3619], ["H", 0.1667, 0.6667, 0.3388], ["H", 0.3333, 0.0, 0.3388], ["H", 0.1667, 0.1667, 0.3388], ["H", 0.3333, 0.5, 0.3388], ["H", 0.5, 0.8333, 0.3388], ["H", 0.5, 0.3333, 0.3388], ["H", 0.6667, 0.6667, 0.3388], ["H", 0.8333, 0.0, 0.3388], ["H", 0.6667, 0.1667, 0.3388], ["H", 0.8333, 0.5, 0.3388], ["H", 0.0, 0.8333, 0.3388], ["H", 0.0, 0.3333, 0.3388], ["Si", 0.0005, 0.5045, 0.0005], ["Si", 0.1676, 0.8346, 0.0006], ["Si", 0.0038, 0.0057, 1.0], ["Si", 0.1692, 0.3388, 0.0002], ["Si", 0.3369, 0.6719, 0.0006], ["Si", 0.3349, 0.1689, 0.0009], ["Si", 0.4997, 0.5028, 0.9993], ["Si", 0.6675, 0.8371, 0.9998], ["Si", 0.5013, 0.0036, 0.0013], ["Si", 0.668, 0.3368, 0.0001], ["Si", 0.8354, 0.6704, 0.998], ["Si", 0.8344, 0.1707, 0.0001], ["C", 0.1686, 0.6689, 0.0139], ["C", 0.3342, 0.0018, 0.0141], ["C", 0.1693, 0.172, 0.0137], ["C", 0.3349, 0.5037, 0.0136], ["C", 0.5023, 0.8376, 0.0141], ["C", 0.5012, 0.337, 0.0134], ["C", 0.6678, 0.6693, 0.0124], ["C", 0.8347, 0.0032, 0.0132], ["C", 0.6677, 0.1697, 0.0138], ["C", 0.8337, 0.504, 0.0134], ["C", 0.0007, 0.836, 0.013], ["C", 0.0016, 0.3366, 0.0134], ["Si", 0.1669, 0.6669, 0.0547], ["Si", 0.3334, 0.0002, 0.0549], ["Si", 0.167, 0.1677, 0.0546], ["Si", 0.3336, 0.5005, 0.0546], ["Si", 0.5005, 0.834, 0.0549], ["Si", 0.5003, 0.3343, 0.0545], ["Si", 0.6671, 0.667, 0.054], ["Si", 0.8335, 0.0004, 0.0544], ["Si", 0.6669, 0.1672, 0.0547], ["Si", 0.8332, 0.501, 0.0544], ["Si", 0.9996, 0.8334, 0.0542], ["Si", 0.0003, 0.3338, 0.0545], ["C", 0.1667, 0.5, 0.0681], ["C", 0.3333, 0.8333, 0.0681], ["C", 0.1667, 1.0, 0.0681], ["C", 0.3333, 0.3333, 0.0681], ["C", 0.5, 0.6667, 0.0681], ["C", 0.5, 0.1667, 0.0681], ["C", 0.6667, 0.5, 0.0681], ["C", 0.8333, 0.8333, 0.0681], ["C", 0.6667, 1.0, 0.0681], ["C", 0.8333, 0.3333, 0.0681], ["C", 0.0, 0.6667, 0.0681], ["C", 0.0, 0.1667, 0.0681], ["Si", 0.1667, 0.5, 0.1091], ["Si", 0.3333, 0.8333, 0.1091], ["Si", 0.1667, 1.0, 0.1091], ["Si", 0.3333, 0.3333, 0.1091], ["Si", 0.5, 0.6667, 0.1091], ["Si", 0.5, 0.1667, 0.1091], ["Si", 0.6667, 0.5, 0.1091], ["Si", 0.8333, 0.8333, 0.1091], ["Si", 0.6667, 1.0, 0.1091], ["Si", 0.8333, 0.3333, 0.1091], ["Si", 0.0, 0.6667, 0.1091], ["Si", 0.0, 0.1667, 0.1091], ["C", 0.1667, 0.6667, 0.1228], ["C", 0.3333, 0.0, 0.1228], ["C", 0.1667, 0.1667, 0.1228], ["C", 0.3333, 0.5, 0.1228], ["C", 0.5, 0.8333, 0.1228], ["C", 0.5, 0.3333, 0.1228], ["C", 0.6667, 0.6667, 0.1228], ["C", 0.8333, 0.0, 0.1228], ["C", 0.6667, 0.1667, 0.1228], ["C", 0.8333, 0.5, 0.1228], ["C", 0.0, 0.8333, 0.1228], ["C", 0.0, 0.3333, 0.1228], ["Si", 0.1667, 0.6667, 0.1637], ["Si", 0.3333, 0.0, 0.1637], ["Si", 0.1667, 0.1667, 0.1637], ["Si", 0.3333, 0.5, 0.1637], ["Si", 0.5, 0.8333, 0.1637], ["Si", 0.5, 0.3333, 0.1637], ["Si", 0.6667, 0.6667, 0.1637], ["Si", 0.8333, 0.0, 0.1637], ["Si", 0.6667, 0.1667, 0.1637], ["Si", 0.8333, 0.5, 0.1637], ["Si", 0.0, 0.8333, 0.1637], ["Si", 0.0, 0.3333, 0.1637], ["C", 1.0, 0.5, 0.1772], ["C", 0.1667, 0.8333, 0.1772], ["C", 0.0, 0.0, 0.1772], ["C", 0.1667, 0.3333, 0.1772], ["C", 0.3333, 0.6667, 0.1772], ["C", 0.3333, 0.1667, 0.1772], ["C", 0.5, 0.5, 0.1772], ["C", 0.6667, 0.8333, 0.1772], ["C", 0.5, 1.0, 0.1772], ["C", 0.6667, 0.3333, 0.1772], ["C", 0.8333, 0.6667, 0.1772], ["C", 0.8333, 0.1667, 0.1772], ["Si", 1.0, 0.5, 0.2182], ["Si", 0.1667, 0.8333, 0.2182], ["Si", 0.0, 0.0, 0.2182], ["Si", 0.1667, 0.3333, 0.2182], ["Si", 0.3333, 0.6667, 0.2182], ["Si", 0.3333, 0.1667, 0.2182], ["Si", 0.5, 0.5, 0.2182], ["Si", 0.6667, 0.8333, 0.2182], ["Si", 0.5, 1.0, 0.2182], ["Si", 0.6667, 0.3333, 0.2182], ["Si", 0.8333, 0.6667, 0.2182], ["Si", 0.8333, 0.1667, 0.2182], ["C", 0.1667, 0.6667, 0.2319], ["C", 0.3333, 0.0, 0.2319], ["C", 0.1667, 0.1667, 0.2319], ["C", 0.3333, 0.5, 0.2319], ["C", 0.5, 0.8333, 0.2319], ["C", 0.5, 0.3333, 0.2319], ["C", 0.6667, 0.6667, 0.2319], ["C", 0.8333, 0.0, 0.2319], ["C", 0.6667, 0.1667, 0.2319], ["C", 0.8333, 0.5, 0.2319], ["C", 0.0, 0.8333, 0.2319], ["C", 0.0, 0.3333, 0.2319], ["H", 0.1667, 0.6667, 0.2551], ["H", 0.3333, 0.0, 0.2551], ["H", 0.1667, 0.1667, 0.2551], ["H", 0.3333, 0.5, 0.2551], ["H", 0.5, 0.8333, 0.2551], ["H", 0.5, 0.3333, 0.2551], ["H", 0.6667, 0.6667, 0.2551], ["H", 0.8333, 0.0, 0.2551], ["H", 0.6667, 0.1667, 0.2551], ["H", 0.8333, 0.5, 0.2551], ["H", 0.0, 0.8333, 0.2551], ["H", 0.0, 0.3333, 0.2551], ["La", 0.248, 0.8257, 0.7358], ["O", 0.8332, 0.6773, 0.6319], ["O", 0.7147, 0.2054, 0.7469], ["Sc", 0.2191, 0.4297, 0.7705], ["O", 0.4553, 0.8108, 0.856], ["O", 0.5655, 0.3274, 0.7877], ["Sc", 0.3375, 0.5252, 0.937], ["La", 0.1981, 0.6429, 0.6635], ["O", 0.662, 0.0118, 0.9116], ["La", 0.9732, 0.1925, 0.6652], ["O", 0.3445, 0.8567, 0.9128], ["O", 0.3306, 0.8974, 0.6882], ["O", 0.4887, 0.4986, 0.9635], ["O", 0.012, 0.0181, 0.9649], ["O", 0.0643, 0.1829, 0.8459], ["O", 0.4611, 0.6137, 0.687], ["O", 0.9817, 0.4043, 0.6827], ["O", 0.1645, 0.5305, 0.9178], ["O", 0.6706, 0.7116, 0.7455], ["O", 0.1731, 0.1542, 0.6853], ["La", 0.8838, 0.189, 0.8733], ["O", 0.2252, 0.5613, 0.7356], ["O", 0.6551, 0.3289, 0.6294], ["O", 0.3547, 0.6816, 0.9652], ["O", 0.829, 0.8354, 0.689], ["La", 0.3107, 0.0677, 0.7998], ["Sc", 0.5131, 0.0513, 0.6689], ["La", 0.1992, 0.1842, 0.9278], ["O", 0.0219, 0.4125, 0.7827], ["La", 0.022, 0.6754, 0.9271], ["O", 0.7814, 0.5024, 0.7248], ["Sc", 0.3247, 0.9933, 0.9398], ["O", 0.5005, 0.005, 0.9647], ["O", 0.1687, 0.22, 0.784], ["La", 0.0901, 0.5628, 0.8246], ["O", 0.4794, 0.8309, 0.7478], ["La", 0.3134, 0.3615, 0.8521], ["O", 0.7831, 0.6703, 0.9044], ["La", 0.8457, 0.9016, 0.9293], ["O", 0.302, 0.1092, 0.8543], ["O", 0.0358, 0.8706, 0.7384], ["La", 0.6278, 0.734, 0.8698], ["O", 0.1764, 0.3362, 0.6318], ["La", 0.6174, 0.454, 0.927], ["O", 0.337, 0.0744, 0.7492], ["La", 0.4617, 0.0325, 0.871], ["La", 0.7223, 0.9893, 0.7311], ["O", 0.8384, 0.673, 0.9623], ["O", 0.8336, 0.1824, 0.9646], ["O", 0.5412, 0.2467, 0.6849], ["O", 0.4735, 0.686, 0.9101], ["La", 0.1401, 0.1171, 0.7339], ["La", 0.5755, 0.5427, 0.7875], ["Sc", 0.9899, 0.0898, 0.8073], ["La", 0.5555, 0.2892, 0.734], ["O", 0.5195, 0.0638, 0.8211], ["O", 0.8344, 0.338, 0.9137], ["La", 0.8144, 0.477, 0.6629], ["La", 0.4805, 0.838, 0.8008], ["O", 0.9996, 0.5092, 0.9652], ["O", 0.3329, 0.1595, 0.9656], ["O", 0.5516, 0.5454, 0.8386], ["O", 0.3182, 0.1452, 0.6301], ["O", 0.4007, 0.4356, 0.748], ["O", 0.8497, 0.9365, 0.8756], ["O", 0.663, 0.8428, 0.9641], ["Sc", 0.6737, 0.1799, 0.9366], ["O", 0.8241, 0.1625, 0.6291], ["O", 0.1737, 0.3503, 0.9638], ["O", 0.0445, 0.9405, 0.8136], ["O", 0.7798, 0.0356, 0.7987], ["O", 0.0015, 0.1908, 0.9144], ["O", 0.0028, 0.51, 0.6297], ["Sc", 0.5081, 0.8486, 0.9368], ["O", 0.1719, 0.8166, 0.6298], ["Sc", 0.2793, 0.675, 0.8841], ["O", 0.1253, 0.7216, 0.8691], ["La", 0.0794, 0.9076, 0.6631], ["O", 0.2117, 0.5035, 0.857], ["O", 0.5043, 0.9897, 0.6291], ["La", 0.6374, 0.7738, 0.6558], ["O", 0.3562, 0.5676, 0.7985], ["O", 0.4938, 0.1687, 0.9155], ["O", 0.3625, 0.6781, 0.629], ["La", 0.385, 0.3328, 0.6607], ["La", 0.0585, 0.9162, 0.8622], ["O", 0.8785, 0.358, 0.8395], ["Sc", 0.8506, 0.7207, 0.7211], ["O", 0.376, 0.3963, 0.9054], ["La", 0.7418, 0.2411, 0.7988], ["O", 0.0173, 0.6928, 0.6898], ["O", 0.5189, 0.5243, 0.6295], ["O", 0.1265, 0.9446, 0.9147], ["O", 0.9799, 0.0025, 0.6302], ["O", 0.1733, 0.8321, 0.9652], ["La", 0.9516, 0.407, 0.7309], ["O", 0.6654, 0.3331, 0.9647], ["Sc", 0.9981, 0.3525, 0.9389], ["Sc", 0.4502, 0.6318, 0.7286], ["O", 0.2649, 0.8246, 0.7928], ["O", 0.9623, 0.182, 0.7251], ["O", 0.6573, 0.9928, 0.6841]]}, "structure_after_r2scan": {"lattice_angstrom": [[9.228, 5.328, 0.0], [-9.228, 5.328, 0.0], [0.0, 0.0, 46.146]], "sites_fractional": [["Si", 0.9988, 0.4989, 0.594], ["Si", 0.1694, 0.8278, 0.5944], ["Si", 0.9969, 0.998, 0.5947], ["Si", 0.1663, 0.3316, 0.5962], ["Si", 0.3374, 0.6647, 0.5942], ["Si", 0.3267, 0.1578, 0.5935], ["Si", 0.4968, 0.4969, 0.5939], ["Si", 0.6664, 0.8349, 0.5844], ["Si", 0.5003, 0.0009, 0.5942], ["Si", 0.6592, 0.3309, 0.5939], ["Si", 0.8344, 0.6667, 0.5966], ["Si", 0.8294, 0.1696, 0.595], ["C", 0.1686, 0.6631, 0.5803], ["C", 0.3325, 0.9956, 0.58], ["C", 0.1625, 0.1642, 0.5808], ["C", 0.3319, 0.4972, 0.5805], ["C", 0.499, 0.8335, 0.5794], ["C", 0.4938, 0.33, 0.58], ["C", 0.6671, 0.6661, 0.5809], ["C", 0.8331, 0.0025, 0.5801], ["C", 0.6646, 0.167, 0.5802], ["C", 0.8307, 0.4998, 0.5811], ["C", 0.0006, 0.832, 0.5816], ["C", 0.9997, 0.3321, 0.5811], ["Si", 0.1669, 0.6655, 0.5396], ["Si", 0.3332, 0.9995, 0.5395], ["Si", 0.166, 0.1664, 0.5399], ["Si", 0.3317, 0.4982, 0.5398], ["Si", 0.4988, 0.8334, 0.5382], ["Si", 0.498, 0.3321, 0.5395], ["Si", 0.6669, 0.6658, 0.5386], ["Si", 0.8342, 0.0017, 0.5385], ["Si", 0.6664, 0.1674, 0.5396], ["Si", 0.8333, 0.5003, 0.54], ["Si", 0.0008, 0.8329, 0.5402], ["Si", 0.0002, 0.3334, 0.5401], ["C", 0.1667, 0.5, 0.5258], ["C", 0.3333, 0.8333, 0.5258], ["C", 0.1667, 1.0, 0.5258], ["C", 0.3333, 0.3333, 0.5258], ["C", 0.5, 0.6667, 0.5258], ["C", 0.5, 0.1667, 0.5258], ["C", 0.6667, 0.5, 0.5258], ["C", 0.8333, 0.8333, 0.5258], ["C", 0.6667, 1.0, 0.5258], ["C", 0.8333, 0.3333, 0.5258], ["C", 0.0, 0.6667, 0.5258], ["C", 0.0, 0.1667, 0.5258], ["Si", 0.1667, 0.5, 0.4847], ["Si", 0.3333, 0.8333, 0.4847], ["Si", 0.1667, 1.0, 0.4847], ["Si", 0.3333, 0.3333, 0.4847], ["Si", 0.5, 0.6667, 0.4847], ["Si", 0.5, 0.1667, 0.4847], ["Si", 0.6667, 0.5, 0.4847], ["Si", 0.8333, 0.8333, 0.4847], ["Si", 0.6667, 1.0, 0.4847], ["Si", 0.8333, 0.3333, 0.4847], ["Si", 0.0, 0.6667, 0.4847], ["Si", 0.0, 0.1667, 0.4847], ["C", 0.1667, 0.6667, 0.4711], ["C", 0.3333, 0.0, 0.4711], ["C", 0.1667, 0.1667, 0.4711], ["C", 0.3333, 0.5, 0.4711], ["C", 0.5, 0.8333, 0.4711], ["C", 0.5, 0.3333, 0.4711], ["C", 0.6667, 0.6667, 0.4711], ["C", 0.8333, 0.0, 0.4711], ["C", 0.6667, 0.1667, 0.4711], ["C", 0.8333, 0.5, 0.4711], ["C", 0.0, 0.8333, 0.4711], ["C", 0.0, 0.3333, 0.4711], ["Si", 0.1667, 0.6667, 0.4302], ["Si", 0.3333, 0.0, 0.4302], ["Si", 0.1667, 0.1667, 0.4302], ["Si", 0.3333, 0.5, 0.4302], ["Si", 0.5, 0.8333, 0.4302], ["Si", 0.5, 0.3333, 0.4302], ["Si", 0.6667, 0.6667, 0.4302], ["Si", 0.8333, 0.0, 0.4302], ["Si", 0.6667, 0.1667, 0.4302], ["Si", 0.8333, 0.5, 0.4302], ["Si", 0.0, 0.8333, 0.4302], ["Si", 0.0, 0.3333, 0.4302], ["C", 1.0, 0.5, 0.4166], ["C", 0.1667, 0.8333, 0.4166], ["C", 0.0, 0.0, 0.4166], ["C", 0.1667, 0.3333, 0.4166], ["C", 0.3333, 0.6667, 0.4166], ["C", 0.3333, 0.1667, 0.4166], ["C", 0.5, 0.5, 0.4166], ["C", 0.6667, 0.8333, 0.4166], ["C", 0.5, 1.0, 0.4166], ["C", 0.6667, 0.3333, 0.4166], ["C", 0.8333, 0.6667, 0.4166], ["C", 0.8333, 0.1667, 0.4166], ["Si", 1.0, 0.5, 0.3756], ["Si", 0.1667, 0.8333, 0.3756], ["Si", 0.0, 0.0, 0.3756], ["Si", 0.1667, 0.3333, 0.3756], ["Si", 0.3333, 0.6667, 0.3756], ["Si", 0.3333, 0.1667, 0.3756], ["Si", 0.5, 0.5, 0.3756], ["Si", 0.6667, 0.8333, 0.3756], ["Si", 0.5, 1.0, 0.3756], ["Si", 0.6667, 0.3333, 0.3756], ["Si", 0.8333, 0.6667, 0.3756], ["Si", 0.8333, 0.1667, 0.3756], ["C", 0.1667, 0.6667, 0.3619], ["C", 0.3333, 0.0, 0.3619], ["C", 0.1667, 0.1667, 0.3619], ["C", 0.3333, 0.5, 0.3619], ["C", 0.5, 0.8333, 0.3619], ["C", 0.5, 0.3333, 0.3619], ["C", 0.6667, 0.6667, 0.3619], ["C", 0.8333, 0.0, 0.3619], ["C", 0.6667, 0.1667, 0.3619], ["C", 0.8333, 0.5, 0.3619], ["C", 0.0, 0.8333, 0.3619], ["C", 0.0, 0.3333, 0.3619], ["H", 0.1667, 0.6667, 0.3388], ["H", 0.3333, 0.0, 0.3388], ["H", 0.1667, 0.1667, 0.3388], ["H", 0.3333, 0.5, 0.3388], ["H", 0.5, 0.8333, 0.3388], ["H", 0.5, 0.3333, 0.3388], ["H", 0.6667, 0.6667, 0.3388], ["H", 0.8333, 0.0, 0.3388], ["H", 0.6667, 0.1667, 0.3388], ["H", 0.8333, 0.5, 0.3388], ["H", 0.0, 0.8333, 0.3388], ["H", 0.0, 0.3333, 0.3388], ["Si", 0.0003, 0.5016, 0.0006], ["Si", 0.1668, 0.8315, 0.0006], ["Si", 0.0036, 0.0034, 0.0001], ["Si", 0.169, 0.3358, 0.0002], ["Si", 0.3367, 0.6695, 0.0005], ["Si", 0.3344, 0.1658, 0.0008], ["Si", 0.4998, 0.4998, 0.9994], ["Si", 0.6675, 0.8352, 0.9999], ["Si", 0.5009, 0.0009, 0.0011], ["Si", 0.6673, 0.3341, 0.0001], ["Si", 0.8353, 0.6683, 0.9982], ["Si", 0.8336, 0.1679, 0.0001], ["C", 0.1684, 0.6665, 0.0139], ["C", 0.3338, 0.9991, 0.014], ["C", 0.1692, 0.1696, 0.0137], ["C", 0.3349, 0.5016, 0.0135], ["C", 0.5021, 0.8355, 0.014], ["C", 0.5007, 0.3343, 0.0134], ["C", 0.6675, 0.6673, 0.0124], ["C", 0.8348, 0.0013, 0.0133], ["C", 0.6671, 0.1675, 0.0138], ["C", 0.8335, 0.5017, 0.0133], ["C", 0.0008, 0.8342, 0.0131], ["C", 0.0012, 0.3341, 0.0134], ["Si", 0.1669, 0.6665, 0.0546], ["Si", 0.3333, 0.9996, 0.0548], ["Si", 0.1671, 0.1673, 0.0546], ["Si", 0.3335, 0.5001, 0.0545], ["Si", 0.5004, 0.8337, 0.0547], ["Si", 0.5001, 0.3337, 0.0544], ["Si", 0.667, 0.6666, 0.0539], ["Si", 0.8334, 0.0001, 0.0543], ["Si", 0.6667, 0.1667, 0.0546], ["Si", 0.8331, 0.5006, 0.0543], ["Si", 0.9997, 0.8331, 0.0542], ["Si", 0.0002, 0.3333, 0.0545], ["C", 0.1667, 0.5, 0.0681], ["C", 0.3333, 0.8333, 0.0681], ["C", 0.1667, 1.0, 0.0681], ["C", 0.3333, 0.3333, 0.0681], ["C", 0.5, 0.6667, 0.0681], ["C", 0.5, 0.1667, 0.0681], ["C", 0.6667, 0.5, 0.0681], ["C", 0.8333, 0.8333, 0.0681], ["C", 0.6667, 1.0, 0.0681], ["C", 0.8333, 0.3333, 0.0681], ["C", 0.0, 0.6667, 0.0681], ["C", 0.0, 0.1667, 0.0681], ["Si", 0.1667, 0.5, 0.1091], ["Si", 0.3333, 0.8333, 0.1091], ["Si", 0.1667, 1.0, 0.1091], ["Si", 0.3333, 0.3333, 0.1091], ["Si", 0.5, 0.6667, 0.1091], ["Si", 0.5, 0.1667, 0.1091], ["Si", 0.6667, 0.5, 0.1091], ["Si", 0.8333, 0.8333, 0.1091], ["Si", 0.6667, 1.0, 0.1091], ["Si", 0.8333, 0.3333, 0.1091], ["Si", 0.0, 0.6667, 0.1091], ["Si", 0.0, 0.1667, 0.1091], ["C", 0.1667, 0.6667, 0.1228], ["C", 0.3333, 0.0, 0.1228], ["C", 0.1667, 0.1667, 0.1228], ["C", 0.3333, 0.5, 0.1228], ["C", 0.5, 0.8333, 0.1228], ["C", 0.5, 0.3333, 0.1228], ["C", 0.6667, 0.6667, 0.1228], ["C", 0.8333, 0.0, 0.1228], ["C", 0.6667, 0.1667, 0.1228], ["C", 0.8333, 0.5, 0.1228], ["C", 0.0, 0.8333, 0.1228], ["C", 0.0, 0.3333, 0.1228], ["Si", 0.1667, 0.6667, 0.1637], ["Si", 0.3333, 0.0, 0.1637], ["Si", 0.1667, 0.1667, 0.1637], ["Si", 0.3333, 0.5, 0.1637], ["Si", 0.5, 0.8333, 0.1637], ["Si", 0.5, 0.3333, 0.1637], ["Si", 0.6667, 0.6667, 0.1637], ["Si", 0.8333, 0.0, 0.1637], ["Si", 0.6667, 0.1667, 0.1637], ["Si", 0.8333, 0.5, 0.1637], ["Si", 0.0, 0.8333, 0.1637], ["Si", 0.0, 0.3333, 0.1637], ["C", 1.0, 0.5, 0.1772], ["C", 0.1667, 0.8333, 0.1772], ["C", 0.0, 0.0, 0.1772], ["C", 0.1667, 0.3333, 0.1772], ["C", 0.3333, 0.6667, 0.1772], ["C", 0.3333, 0.1667, 0.1772], ["C", 0.5, 0.5, 0.1772], ["C", 0.6667, 0.8333, 0.1772], ["C", 0.5, 1.0, 0.1772], ["C", 0.6667, 0.3333, 0.1772], ["C", 0.8333, 0.6667, 0.1772], ["C", 0.8333, 0.1667, 0.1772], ["Si", 1.0, 0.5, 0.2182], ["Si", 0.1667, 0.8333, 0.2182], ["Si", 0.0, 0.0, 0.2182], ["Si", 0.1667, 0.3333, 0.2182], ["Si", 0.3333, 0.6667, 0.2182], ["Si", 0.3333, 0.1667, 0.2182], ["Si", 0.5, 0.5, 0.2182], ["Si", 0.6667, 0.8333, 0.2182], ["Si", 0.5, 1.0, 0.2182], ["Si", 0.6667, 0.3333, 0.2182], ["Si", 0.8333, 0.6667, 0.2182], ["Si", 0.8333, 0.1667, 0.2182], ["C", 0.1667, 0.6667, 0.2319], ["C", 0.3333, 0.0, 0.2319], ["C", 0.1667, 0.1667, 0.2319], ["C", 0.3333, 0.5, 0.2319], ["C", 0.5, 0.8333, 0.2319], ["C", 0.5, 0.3333, 0.2319], ["C", 0.6667, 0.6667, 0.2319], ["C", 0.8333, 0.0, 0.2319], ["C", 0.6667, 0.1667, 0.2319], ["C", 0.8333, 0.5, 0.2319], ["C", 0.0, 0.8333, 0.2319], ["C", 0.0, 0.3333, 0.2319], ["H", 0.1667, 0.6667, 0.2551], ["H", 0.3333, 0.0, 0.2551], ["H", 0.1667, 0.1667, 0.2551], ["H", 0.3333, 0.5, 0.2551], ["H", 0.5, 0.8333, 0.2551], ["H", 0.5, 0.3333, 0.2551], ["H", 0.6667, 0.6667, 0.2551], ["H", 0.8333, 0.0, 0.2551], ["H", 0.6667, 0.1667, 0.2551], ["H", 0.8333, 0.5, 0.2551], ["H", 0.0, 0.8333, 0.2551], ["H", 0.0, 0.3333, 0.2551], ["La", 0.243, 0.7847, 0.7381], ["O", 0.8262, 0.6722, 0.6321], ["O", 0.7042, 0.1618, 0.7465], ["Sc", 0.2095, 0.3885, 0.771], ["O", 0.4514, 0.7847, 0.8565], ["O", 0.5589, 0.2893, 0.7872], ["Sc", 0.339, 0.5202, 0.9377], ["La", 0.1891, 0.615, 0.6628], ["O", 0.6556, 0.0088, 0.9101], ["La", 0.9774, 0.1707, 0.6647], ["O", 0.3411, 0.8458, 0.9125], ["O", 0.3101, 0.8486, 0.6888], ["O", 0.4892, 0.493, 0.9635], ["O", 0.0115, 0.0144, 0.9649], ["O", 0.0601, 0.1606, 0.8447], ["O", 0.4675, 0.5728, 0.6875], ["O", 0.9848, 0.3808, 0.6828], ["O", 0.1651, 0.5209, 0.918], ["O", 0.6622, 0.67, 0.7451], ["O", 0.1746, 0.1273, 0.6851], ["La", 0.8811, 0.1702, 0.8739], ["O", 0.2171, 0.5203, 0.736], ["O", 0.6406, 0.3288, 0.6286], ["O", 0.3549, 0.6781, 0.965], ["O", 0.8224, 0.8162, 0.6915], ["La", 0.2998, 0.0289, 0.8004], ["Sc", 0.4948, 0.0071, 0.67], ["La", 0.2018, 0.1799, 0.928], ["O", 0.012, 0.3765, 0.7833], ["La", 0.021, 0.661, 0.9273], ["O", 0.7738, 0.4596, 0.725], ["Sc", 0.3228, 0.9846, 0.9397], ["O", 0.4999, 0.0005, 0.9645], ["O", 0.1481, 0.1748, 0.7816], ["La", 0.0718, 0.5309, 0.825], ["O", 0.4719, 0.7866, 0.7488], ["La", 0.3095, 0.3478, 0.8505], ["O", 0.7907, 0.6554, 0.9041], ["La", 0.8468, 0.8832, 0.9307], ["O", 0.3009, 0.0867, 0.8533], ["O", 0.0271, 0.8229, 0.7387], ["La", 0.6274, 0.7118, 0.8708], ["O", 0.1726, 0.3307, 0.632], ["La", 0.6136, 0.442, 0.9268], ["O", 0.3277, 0.0331, 0.7495], ["La", 0.4642, 0.0173, 0.8716], ["La", 0.714, 0.9409, 0.7297], ["O", 0.839, 0.6716, 0.9624], ["O", 0.8312, 0.1775, 0.9646], ["O", 0.5381, 0.2077, 0.6845], ["O", 0.4809, 0.6797, 0.9116], ["La", 0.1267, 0.0708, 0.733], ["La", 0.5726, 0.5065, 0.787], ["Sc", 0.9788, 0.0535, 0.8077], ["La", 0.5459, 0.2481, 0.7342], ["O", 0.5088, 0.0253, 0.8202], ["O", 0.8351, 0.3348, 0.9144], ["La", 0.8065, 0.434, 0.6632], ["La", 0.4721, 0.7978, 0.8028], ["O", 0.0001, 0.5024, 0.9653], ["O", 0.3322, 0.1533, 0.9654], ["O", 0.5573, 0.5304, 0.838], ["O", 0.3112, 0.1373, 0.6284], ["O", 0.3924, 0.3956, 0.7485], ["O", 0.846, 0.9191, 0.8762], ["O", 0.6646, 0.8417, 0.9642], ["Sc", 0.6729, 0.1748, 0.9367], ["O", 0.8259, 0.1679, 0.6299], ["O", 0.1734, 0.3445, 0.9639], ["O", 0.0374, 0.9074, 0.8146], ["O", 0.7664, 0.9923, 0.7997], ["O", 0.0019, 0.1826, 0.9146], ["O", 0.9985, 0.5034, 0.6292], ["Sc", 0.5091, 0.8437, 0.9368], ["O", 0.1722, 0.8103, 0.6294], ["Sc", 0.2743, 0.6587, 0.8838], ["O", 0.1202, 0.7027, 0.8691], ["La", 0.0585, 0.8746, 0.6622], ["O", 0.1998, 0.4817, 0.8574], ["O", 0.5027, 0.9886, 0.6287], ["La", 0.631, 0.7381, 0.6562], ["O", 0.3447, 0.5143, 0.8004], ["O", 0.4909, 0.1621, 0.9151], ["O", 0.3647, 0.6752, 0.6291], ["La", 0.3914, 0.3098, 0.6606], ["La", 0.056, 0.8964, 0.8637], ["O", 0.8602, 0.3245, 0.8393], ["Sc", 0.8454, 0.6797, 0.7197], ["O", 0.3787, 0.3911, 0.9043], ["La", 0.7307, 0.1993, 0.7983], ["O", 0.982, 0.656, 0.6868], ["O", 0.5086, 0.5089, 0.6291], ["O", 0.1251, 0.9375, 0.915], ["O", 0.9737, 0.9921, 0.6299], ["O", 0.1721, 0.8259, 0.9652], ["La", 0.9416, 0.3611, 0.7316], ["O", 0.663, 0.3276, 0.9646], ["Sc", 0.997, 0.3427, 0.9392], ["Sc", 0.4421, 0.5884, 0.7291], ["O", 0.2541, 0.7808, 0.7932], ["O", 0.9522, 0.1428, 0.723], ["O", 0.6356, 0.9448, 0.6837]]}, "definitions": "The barrier for holes is the channel's valence edge less the insulator's, and that for electrons is the insulator's conduction edge less the channel's. By our own rule, the glass's valence edge passes over one filled level for every 20 anions, which in oxides usually puts it 0.2 to 0.7 eV under the highest, and with nitrogen can put it further. Its conduction edge passes over up to as many empty levels that are spread over fewer than ten atoms.", "run_times": ["r²SCAN and HSE06 on the channel's crystal (8 atoms): 8 s on 16 vCPUs (Intel Xeon).", "melt, quench and vibrations of the glass with PET-MAD, 6 runs (100 atoms): 1,691 to 1,967 s each on 4 vCPUs (AMD EPYC).", "r²SCAN relaxation of the glass in the DFT code, 6 runs (100 atoms): 163 to 811 s each on 16 vCPUs (AMD EPYC, Intel Xeon).", "levels of the glass in the DFT code, once with HSE06 and twice with dielectric-dependent PBE0, 6 runs (100 atoms): 260 to 1,423 s each on 16 vCPUs (AMD EPYC, Intel Xeon).", "melt and quench of the insulator on the channel with PET-MAD, 10 runs (270 atoms): 634 to 1,962 s each on 16 vCPUs (AMD EPYC, Intel Xeon).", "r²SCAN relaxation of the stack in the DFT code, 10 runs (366 atoms): 245 to 580 s each on 16 vCPUs (AMD EPYC, Intel Xeon)."]}